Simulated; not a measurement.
{"formula": "Ag2FeGaO4", "space_group": "P-3m1", "property": "orbital make-up of the electronic states", "method": {"name": "r²SCAN+U (U = 2.5 eV on Fe), with Löwdin's projections of the states", "program": "our DFT code", "known_error": "In our tests on eleven compounds of Cr to Ni, VASP's U, which acts on other orbitals than our DFT code's, gave the d states 1 to 9 points more of the valence edge, in one made the lowest empty state another band's, and moved the d states' centre up by up to 0.4 eV and the anion's p down by up to 0.6 in the five where those were compared, while another choice of orbitals often changes a share by 10 to 60% of itself."}, "notes": ["Our DFT code projects the states on free atoms' orbitals, made orthogonal by Löwdin's method, and our own script averages over energy, so counts and shares are approximate.", "A shell's centre is the mean energy of the middle 80% of its filled states, over all its element's atoms, and its marks are the means around their 10% and 90% points. Its count includes its share of the bonds, so a formally empty shell has one too.", "What a shell has below the lowest energy that is counted, as in the 2s bands of N, O and F, is left out, so its count can be short.", "Energies are from the valence-band top, and states are counted down to −12 eV, or −17 for Ga 4s. A shell may have gaps between its marks, so its centre is a mean and needn't be a level. Weight in a distant band can pull a mark far out, and the centre too.", "The U lowers the filled states of the shell that it acts on and raises the empty ones, so these figures depend on its size.", "The shares of the highest filled and the lowest empty state are means over any states that are degenerate with them. Those within 0.3 eV can differ, since a flatter band nearby can outweigh that state.", "The remaining notes are on the crystal's structure and ground state.", "In our tests on oxides, the gap in r²SCAN with a U missed measured ones by 0.5 eV on average, and was about as often too wide as too narrow.", "r²SCAN+U can choose the wrong magnetic order, or give one to a crystal that really has none."], "caution": "Some of these results are doubtful; see the notes after them.", "structure": {"cell": {"a": 3.012, "c": 12.442}, "sites": [["Ag", "2d", "1/3", "2/3", 0.2512], ["Fe", "1a", 0, 0, 0], ["Ga", "1b", 0, 0, 0.5], ["O", "2d", "1/3", "2/3", 0.0834], ["O", "2d", "1/3", "2/3", 0.4201]], "relaxed_in": "r²SCAN+U (U = 2.5 eV on Fe)", "starting_structure": "a calculated one from the Open Quantum Materials Database"}, "values": {"filled_shells": {"Ag 4d": {"electrons_per_atom": 9.7, "centre_eV": -3.25, "lower_mark_eV": -4.8, "upper_mark_eV": -1.5}, "Fe 3d": {"electrons_per_atom": 5.6, "centre_eV": -6.17, "lower_mark_eV": -7.7, "upper_mark_eV": -2.3}, "Ga 4s": {"electrons_per_atom": 0.5, "centre_eV": -6.5, "lower_mark_eV": -7.2, "upper_mark_eV": -3.7}, "Ga 4p": {"electrons_per_atom": 0.7, "centre_eV": -4.49, "lower_mark_eV": -6.2, "upper_mark_eV": -2.2}, "O 2p": {"electrons_per_atom": 5.1, "centre_eV": -3.56, "lower_mark_eV": -6.5, "upper_mark_eV": -1.1}}, "shares_within_0.3_eV_of_the_valence_band_top_percent": {"O 2p": 44, "Ag 4d": 41, "Fe 3d": 6, "the rest": 9}, "shares_within_0.3_eV_of_the_conduction_band_bottom_percent": {"Fe 3d": 20, "Ag 4d": 17, "O 2p": 9, "Ga 4s": 7, "Ga 4p": 1, "the rest": 47}, "shares_of_the_highest_filled_state_percent": {"Ag 4d": 43, "O 2p": 43, "Fe 3d": 5, "the rest": 9}, "shares_of_the_lowest_empty_state_percent": {"Ag 4d": 19, "Fe 3d": 14, "Ga 4s": 10, "O 2p": 5, "the rest": 52}}, "ground_state": {"method": "r²SCAN+U", "program": "our DFT code", "energy_above_hull_meV_per_atom": 2, "magnetic_order": "antiferromagnetic"}, "notes_on_the_results": {"notes": ["The rest of the states lies in shells that aren't named, such as most elements' outer s, or in no orbital, as between the atoms. At the conduction-band bottom it is so large that the named shells are a poor description. Most metals' empty p shells aren't projected on, so their neighbours' counts and shares take in part of that weight."]}, "run_times": {"this_property": ["Our DFT code, r²SCAN+U single point with density of states (32 atoms, 72 k-points, 540-point k-mesh for the density of states, spin-polarised): 2.1 min on 16 vCPUs (AMD EPYC)."]}}